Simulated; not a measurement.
{"formula": "Cs4Hg2PbSn", "space_group": "Amm2", "property": "band gap", "method": {"name": "HSE06, without phonons or spin–orbit coupling, but for the values that name the coupling", "program": "dft", "known_error": "In our tests on 27 semiconductors to which it gave under 1 eV, HSE06 missed the measured gap by 0.2 eV on average."}, "notes": ["The change that spin–orbit coupling makes to the gap is from HSE06 made self-consistent with it."], "values": {"band_gap_eV": 0.74, "gap_type": "direct", "valence_top_at": "Γ", "conduction_bottom_at": "Γ", "least_direct_gap_eV": 0.74, "band_gap_with_spin_orbit_eV": 0.73, "least_direct_gap_with_spin_orbit_eV": 0.73}, "structure": {"cell": {"a": 7.323, "b": 12.116, "c": 8.536}, "sites": [["Cs", "4d", 0, 0.1656, 0], ["Cs", "4e", 0.5, 0.1668, 0.3299], ["Hg", "4c", 0.2531, 0, 0.6688], ["Pb", "2a", 0, 0, 0.4154], ["Sn", "2b", 0.5, 0, 0.9157]], "relaxed_in": "r²SCAN", "starting_structure": "a calculated one from the Open Quantum Materials Database"}, "ground_state": {"method": "r²SCAN", "program": "dft", "energy_above_hull_meV_per_atom": 0, "band_gap_eV": 0.57, "band_gap_with_spin_orbit_eV": 0.55, "magnetic_order": "none"}, "notes_on_the_results": {"notes": ["The coupling changes the ground state's gap by at most a third, and on average narrows its direct gaps by under a third of the least one, so the bands are taken not to be inverted by it."]}, "run_times": {"this_property": ["HSE06 single point with band energies (8 atoms, 60 k-points, bands at 10 k-points): 38 s on 32 vCPUs (Intel Xeon).", "HSE06 single point with band energies (8 atoms, 3×3×3 k-mesh, bands at 10 k-points): 34 s on 16 vCPUs (Intel Xeon).", "HSE06+SOC single point with band energies (8 atoms, 3×3×3 k-mesh, bands at 1 k-point): 60 s on 32 vCPUs (Intel Xeon).", "Together these used 61 vCPU-minutes."]}}